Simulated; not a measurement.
{"formula": "ZrCo", "space_group": "Pnma", "property": "magnetic moments under pressure", "method": {"name": "r²SCAN, from cells of slightly less and more volume with the shape and atoms relaxed, at 0 K", "program": "dft", "known_error": "In our tests of r²SCAN on three strongly magnetic metals, the net moment's fall with pressure was within 12% of the measured one in two of them, but three times too small in YFe₂, and in 29 crystals whose d ln m/d ln V was 1 or more, another meta-GGA found no magnetic order in half, and typically differed by a factor of two in the rest."}, "notes": ["The remaining notes are on the crystal's structure and ground state.", "r²SCAN puts the magnetic metals Cr, Fe and Co too low in energy beside many of their compounds, so one that has been made can seem unstable, most of all where that element is among its competing phases.", "r²SCAN can give a metal moments that are too large, or that the real one lacks, and can choose the wrong order."], "values": {"log_moment_slope_with_log_volume": 5.32, "hydrostatic_bulk_modulus_GPa": 117}, "measured": ["Measured on ZrCo (Pm-3m): bulk modulus 140 GPa (polycrystal, 296 K, ultrasonic)."], "structure": {"cell": {"a": 6.05, "b": 4.295, "c": 5.013}, "sites": [["Zr", "4c", 0.1768, 0.25, 0.137], ["Co", "4c", 0.0459, 0.25, 0.6557]], "relaxed_in": "r²SCAN", "starting_structure": "a calculated one from the Open Quantum Materials Database"}, "ground_state": {"method": "r²SCAN", "program": "dft", "energy_above_hull_meV_per_atom": 123, "magnetic_order": "antiferromagnetic"}, "notes_on_the_results": {"notes": ["With 2% less and more volume (steps of 0.02 in ln V), and the shape and atoms relaxed, in the same magnetic order, the pressure changes by +2.45 and −2.25 GPa, which is a bulk modulus of 117 GPa. Each 1% of volume changes a by 0.55%, b by 0.37% and c by 0.08%.", "The integral of the spin density's size, which is 0.57 μB per atom, changes by −11.01% when squeezed and by +10.26% when stretched, so d ln m/d ln V is 5.32.", "The remaining notes are on the crystal's structure and ground state.", "The crystal lies 123 meV per atom above another structure of this formula, a measured one (COD 1524036) in space group Pm-3m."]}, "run_times": {"this_property": ["r²SCAN relaxation in a fixed cell, 6 runs (8 atoms, 672 k-points, spin-polarised): from 24 s (3 steps) to 35 s (1 step) on 16 vCPUs, summing to 3.1 min."]}}